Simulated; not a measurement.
{"formula": "Ag2GaBS4", "space_group": "I-4", "property": "point defect", "of": {"defect": "Ga on Ag's site", "site": ["Ag", "2a", 0, 0, 0]}, "method": {"name": "r²SCAN supercell at one k-point, searched from several starting structures in PBEsol, corrected for its size, and set against HSE06's band edges", "program": "VASP 6.6.1, with our DFT code for the band edges and the permittivity, and pydefect 0.10.1 for the correction", "known_error": "This sort of defect wasn't checked systematically, but donors' levels deeper than 0.1 eV were 0.4 eV from measured ones on average, and anion vacancies' 0.6 eV; formation energies were 0.5 eV off for Schottky and Frenkel pairs, nearly all in halides, and a like calculation of neutral oxygen vacancies was 0.8 eV off."}, "notes": ["Only the nearest neighbours are listed, so longer bonds may be left out.", "The remaining notes are on the crystal's structure and ground state.", "r²SCAN puts Cu's and Ag's filled d levels too high, so such a compound's gap is typically 0.6 to 1.1 eV too narrow, and can close."], "caution": "Some of these results are doubtful; see the notes after them.", "values": {"stable_charges": null, "transition_levels": null, "formation_energy_with_fermi_level_at_valence_band_top_eV": null, "formation_energy_with_fermi_level_in_mid_gap_eV": null}, "structure": {"cell": {"a": 5.611, "c": 9.543}, "sites": [["Ag", "2a", 0, 0, 0], ["Ag", "2c", 0, 0.5, 0.25], ["Ga", "2b", 0, 0, 0.5], ["B", "2d", 0, 0.5, 0.75], ["S", "8g", 0.1853, 0.2802, 0.637]], "relaxed_in": "r²SCAN", "starting_structure": "a calculated one from the Alexandria database"}, "ground_state": {"method": "r²SCAN", "program": "our DFT code", "energy_above_hull_meV_per_atom": 20, "magnetic_order": "none"}, "notes_on_the_results": {"notes": ["Charges from +2 to −4 were calculated, in a supercell of 48 atoms whose images lie 10.1 Å apart. There, at one mean-value k-point, away from Γ, VASP relaxed 24 defect structures with PBEsol, and then, with r²SCAN, the best at each charge that the defect held. A relaxation stops, often at its first step in the second functional, once it is predicted to gain under 4 meV more in the first or 8 meV in the second, and that gain is counted. One that runs out of steps may have up to 50 meV left. The size correction (after Kumagai and Oba) uses a static permittivity of 9.0 to 9.5 by axis. Of two sites it is on the one that is lowest at a charge of +2, by 0.39 eV in PBEsol. Its other charges were started only there, and on another site its levels may differ.", "The band edges are HSE06's, by our DFT code, 2.8 eV apart. Aligned by the mean electrostatic potential, HSE06's valence-band top lies 0.51 eV below r²SCAN's, and its conduction-band bottom 0.21 eV above r²SCAN's, whose gap is 2.09 eV with the supercell's settings. Unless it is said below, a deep level stays put while those edges move, so its depth changes by that edge's shift.", "The defect's levels aren't settled, since at a charge of −3 and −4 the whole cell rearranged. Started from the same rearrangement, the perfect supercell gains nothing that matters in PBEsol, so the rearrangement is the defect's own, and reaches too far for this cell.", "The study goes on without counting those runs of the defect, so none of the numbers below is settled. That leaves no calculated state at a charge of −4, though one there may be stable. It may lie far lower, so any formation energy below may be far too high, and any charge beyond those that were calculated is a guess. As the Fermi level rises through the gap, the defect's charge goes from +2 to +1, then 0, then −2. (+2/+1) lies 1.41 eV above the valence-band top and 1.41 eV below the conduction-band bottom. (+1/0) lies 1.60 eV above the valence-band top and 1.22 eV below the conduction-band bottom. (0/−2) lies 2.50 eV above the valence-band top and 0.31 eV below the conduction-band bottom. It takes more than one electron at once, but there the charge −1 lies 0.09 eV higher, so near that a negative U isn't shown.", "At a charge of +2, it has 4 S at 2.36 Å, where Ag had 4 S at 2.52 Å. At a charge of +1, with one unpaired electron and 39% of the atoms' spin on one Ga, it has 4 S at 2.50 Å, where Ag had 4 S at 2.52 Å. At a charge of 0, it has 3 S at 2.57 Å, 1 Ag at 2.83 Å and 1 B at 3.11 Å, where Ag had 4 S at 2.52 Å (of which 1 S is now 3.20 Å away), and lies 0.9 Å off the site. At a charge of −2, it has 4 S at 2.64 to 3.05 Å, 1 Ga at 2.74 Å, 1 Ag at 2.97 Å and 1 B at 3.09 Å, where Ag had 4 S at 2.52 Å, and lies 0.9 Å off the site, and one S atom has moved 1.1 Å away from the defect's site.", "Formation energy, not settled: 2.73 eV with the Fermi level in mid-gap (−0.09 eV at the valence-band top and 2.30 eV at the conduction-band bottom), under the conditions of growth that favour the defect most, with chemical potentials, counted from the elements at 0 K, of −1.59 eV for Ga and 0.00 eV for Ag, in equilibrium with elemental Ag, solid AgBS₂ (structure by analogy), solid AgGaS₂ from the Materials Project and solid B₂S₃ from our own calculations. Under the conditions that favour it least, it costs 0.36 eV more. Where the energy is below zero, the defect would form until it had moved the Fermi level. These energies put the crystal 20 meV per atom above its competing phases of other formulas, which is within the functional's error, so it is taken as level with them, which narrows the chemical potentials' range or fixes them.", "At a charge of +1 the defect can capture a hole from the valence-band top, which frees 1.41 eV. Its luminescence isn't settled, since its levels aren't, so these numbers are only for information. The atoms then move, by 2.9 amu^½ Å in mass-weighted distance, and give 0.57 eV to phonons, so the emission peaks at 0.84 eV. Of that relaxation, 0.11 eV is the correction for the cell's size, mostly for the ions' polarisation beyond it. The motion and its forces are only those within the cell. By the forces that set off that motion, the phonons' mean energy is 36 meV, and so the Huang–Rhys factor is 16. That makes the band 0.33 eV wide at half its height in the cold, and 0.43 eV at 300 K. The two states' parabolas cross 0.31 eV up, which is the classical barrier to capture without light. Any error in HSE06's gap passes into these energies.", "At a charge of −2, −3 and −4 at least one starting structure didn't settle, or rearranged the whole cell, and is left out.", "These further numbers aren't settled. States at a charge of −3 and −4 aren't counted, since the whole cell rearranged. If they are counted, then by r²SCAN's own states, at +2, +1, 0, −1, −2, −3 and −4, (−2/−3) lies 0.03 eV below the conduction-band bottom, and the uncounted state at a charge of −4 misses being stable by 0.13 eV."]}, "run_times": {"this_property": ["Our DFT code, r²SCAN single point (8 atoms, 4×4×4 k-mesh): 8 s on 4 vCPUs (AMD EPYC).", "Our DFT code, HSE06 single point with band energies (8 atoms, 4×4×4 k-mesh, bands at 1 k-point): 25 s on 16 vCPUs (AMD EPYC).", "Our DFT code, r²SCAN single point with band energies (8 atoms, 5×5×5 k-mesh, bands at 4 k-points): 7 s on 4 vCPUs (AMD EPYC).", "Our DFT code, r²SCAN DFPT Γ-point phonons, permittivity and Born charges with their ground state (8 atoms, 5×5×5 k-mesh, further k-points of its own for the field's response): 21 s on 16 vCPUs (AMD EPYC).", "pydefect, finite-size charge corrections, 29 runs: 2 to 3 s each on 4 vCPUs, summing to 64 s.", "Its runs, timed or not, include those on the perfect crystal, and any on an element, but not those behind its hull of competing phases."]}}